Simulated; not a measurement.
{"formula": "Co3NiSi8", "space_group": "Pm-3m", "property": "dilute substitutional solute", "of": {"solute": "P"}, "method": {"name": "r²SCAN supercell, relaxed in a fixed cell and corrected for its strain", "program": "dft", "known_error": "In pure non-magnetic metals, plain r²SCAN missed 22 measured heats of solution by 0.13 eV on average and up to 0.5, 32 changes of volume by 0.6 Å³ and up to 3.8, with transition metals' the worst, and 18 bindings with a vacancy by 0.07 eV and up to 0.2, and all three heats at saturation were 0.3 to 0.7 eV too high; no compound was checked."}, "notes": ["One atom of P took the place of one of Si or Ni or Co in a supercell of 96 atoms that repeats every 10.6 Å, and the atoms were relaxed in the fixed cell. Each of three unlike sites was calculated.", "No site between the atoms was calculated. Each relaxation kept its starting symmetry, so a lower form with less would have been missed. Zero-point motion and the entropy of vibrations are left out."], "values": {"replaces": "Si", "heat_of_solution_from_its_element_eV": -0.14, "chemical_potential_of_the_replaced_atom_for_that_heat_from_its_element_eV": -0.3, "heat_of_solution_at_saturation_eV": 0.32, "change_of_volume_Å3_per_solute_atom": -0.9, "strongest_binding_with_a_neighbouring_vacancy_eV": 0.32, "that_vacancy_is_of": "Si"}, "structure": {"cell": {"a": 5.324}, "sites": [["Co", "3c", 0, 0.5, 0.5], ["Ni", "1a", 0, 0, 0], ["Si", "8g", 0.2521, 0.2521, 0.2521]], "relaxed_in": "r²SCAN", "starting_structure": "an ordered model of a disordered alloy, made by putting other elements into a structure from the Materials Project or the Crystallography Open Database and relaxing it with the learned potential PET-OMat"}, "ground_state": {"method": "r²SCAN", "program": "dft", "energy_above_hull_meV_per_atom": 0, "magnetic_order": "none"}, "notes_on_the_results": {"notes": ["Its heat of solution on Si is −0.14 eV, counted from black P (space group Cmce; measured enthalpies usually start from red P or else from white P, which lies higher), so dissolving it gives off heat. That is for the growth of the host that favours the solute most, with a chemical potential, counted from the element at 0 K, of −0.30 eV for Si, in equilibrium with solid CoNiSi₄ from the Materials Project and solid CoSi from the Materials Project. It would be 0.62 eV on Ni and 1.13 eV on Co, in the growth that favours each. So those differences aren't site preferences. In a growth in which the host is poorest in Si, the P prefers the site of Si to that of Ni by 1.54 eV. In a growth in which the host is poorest in Ni, the P prefers the site of Si to that of Ni by 0.46 eV. In a growth in which the host is poorest in Co, the P prefers the site of Si to that of Ni by 0.63 eV. At saturation the heat on Si is 0.32 eV, with chemical potentials, counted from the elements at 0 K, of −0.46 eV for P and −0.30 eV for Si, in equilibrium with solid CoNiSi₄ from the Materials Project, solid CoP₃ from the Materials Project and solid CoSi from the Materials Project. The higher that is, the less dissolves.", "Relaxing moves the nearest atoms: 3 Co by 0.06 Å inwards on average; 1 Ni by 0.06 Å inwards; 6 Si by 0.04 Å outwards on average. By the cell's stress and the host's bulk modulus, each atom of P would shrink the crystal by 0.9 Å³, or 7% of a mean atom's volume. No moment was put on the solute.", "Its binding energy with a vacancy of Si at 2.68 Å is 0.32 eV, so they attract. There the P, which is on Si, moves 0.02 Å away from the empty site. With other neighbours it is 0.30 eV for Si at 2.64 Å, 0.01 eV for Ni at 2.32 Å and −0.05 eV for Co at 2.30 Å. Each is counted from the solute and the vacancy in cells of their own, with every cell corrected for its strain. A lone vacancy takes 1.78 eV on Co, 1.78 eV on Ni and 2.08 eV on Si, in the growth for which the heat of solution is given."]}, "run_times": {"this_property": ["Choice of a supercell: 3 s on 16 vCPUs (AMD EPYC).", "r²SCAN single point, 3 runs (12 atoms, 1,024 k-points): 12 to 16 s each on 4 vCPUs (AMD EPYC), summing to 41 s.", "r²SCAN single point, 20 runs: from 45 s (96 atoms, 3×3×3 k-mesh, spin-polarised) to 5.5 min (95 atoms, 128 k-points) on 16 vCPUs (AMD EPYC), summing to 50 min.", "r²SCAN relaxation in a fixed cell, 20 runs (3×3×3 k-mesh): from 34 s (96 atoms, 4 steps) to 3.2 min (95 atoms, 7 steps) on 16 vCPUs (AMD EPYC), summing to 28 min.", "Together these used 21 vCPU-hours.", "Its runs, timed or not, include those on the perfect crystal, but not any shared ones behind its elements' energies and its competing phases."]}}